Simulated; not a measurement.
{"step": "CH3OH* → CH2OH* + H*", "covered_by": "acac*, 4 in the cell, or 2.5 a nm²", "abbreviations": {"acac": "acetylacetonate, C5H7O2"}, "face": "Ru(0001)", "about": "Part of a network of reactions for the thermal atomic layer deposition of Ru on itself. The slab was cut from the crystal at rev-vdW-DF2's lattice (a = 2.711, c = 4.276 Å), and is 6.4 Å thick, with its lowest 50% of atoms held. In rev-vdW-DF2's tests of this slab with Cl, CO and an adatom, a finer k-mesh than the energies' moved an energy of adsorption by up to 0.01 eV (0.5%), a wider cell (where the site was the same) by 0.01 eV (0.6%), and more held layers by 0.07 eV (3.3%), where the percentages are of those energies' mean size.", "method": "Plane-wave PAW DFT in our DFT code. rev-vdW-DF2 made the structures and vibrations, from starts that learned potentials proposed, and r²SCAN+rVV10, optB88-vdW and RPBE are single points on those structures. optB88-vdW is close kin to rev-vdW-DF2, so their agreement shows little. RPBE has no dispersion, so it binds large fragments too weakly, to the slab and to each other. A star marks what is adsorbed. Energies are electronic, with no zero-point energy unless they say so. PET-MAD ran with D3 dispersion. The slab is Ru100, with its lowest 50 atoms held, in a cell of 1.59 nm² by 25 Å, with a dipole correction. Its k-mesh is 2×2 shifted for structures and 3×3 shifted for energies, which are extrapolated from a Gaussian smearing of 0.2 eV. Each energy had a search for lower electronic states. rev-vdW-DF2's also tested for a magnet, and the other methods have spin only where it found one. In a bond or a structure the slab's atoms are marked (s) and the layer's (l), and z is from the slab's highest atom under the layer alone. Atoms count as bonded within 1.22 times the sum of their covalent radii plus 0.1 Å, and hollows of different stacking aren't told apart. Wavenumbers are with the slab held still, so by the reduced mass the stretch of a bond to one of its atoms is too low, by up to about half where that atom is much the lighter. The layer is held still too, so the stretch of a heavy atom's bond to one of its light atoms can be several times too low. The layer's copies are spectators, and whatever the equation names is added to them. Every structure has that same count, which stay whole on the slab but are arranged anew, and its energy is taken against the layer alone, as its own search arranged it, which needn't be the lowest way. What is added can squeeze the spectators into the rest of a small cell, which can cost more than on a wide face at this coverage. Only a metal atom that is added, bare or in a complex, may bond to spectators, and not if one of its ligands is their like. Any other bond to one counts as another species, and so as another step. Whether such a layer would form, or last at a process's temperature, isn't tested here. Each reactant and product is at its lowest found, in a cell of its own with the whole layer.", "the_layer_alone_in_rev-vdW-DF2": {"copies_by_their_bonds": {"C to 1 Ru (×2); O to 1 Ru (×2)": 2, "C to 1 Ru (×3); O to 1 Ru; O to 2 Ru": 1, "C to 1 Ru; H to 1 Ru (×2); O to 1 Ru (×2)": 1}}, "search": "The learned potential PET-MAD began 18 scans and 40 guesses with the bonds half made, tried tops in 64 further arrangements of the spectators, and refined the lowest. DFT tried 3 of its lowest paths, and a lower one may exist. Moves between sites, of the spectators too, are taken to be faster than the step.", "known_errors": ["Against 15 barriers of small molecules on Ru, Rh, Ir and NiAl, derived from measurements (three are those of functionals that match molecular beams, one of them RPBE), the mean absolute error was 0.41 eV (46% of the mean size) in rev-vdW-DF2, 0.50 (55%) in r²SCAN+rVV10, 0.35 (39%) in optB88-vdW and 0.16 (18%) in RPBE. On average rev-vdW-DF2 put the 7 from the gas 0.56 eV (77%) too low, the 5 splittings on the surface 0.29 eV (31%) too low and the 3 recombinations 0.28 eV (22%) too high. In rev-vdW-DF2, 29 differences between them of over 0.2 eV (0.87 on average) were 58% off, and 86% had the right sign. So rev-vdW-DF2 missed our pass mark (0.2 eV and 25%, with differences under 50% off and 85% right in sign). RPBE met it. Trends between faces are barely tested. No measured case had a halogen, a precursor or a large ligand, or was on Mo or a silicide.", "That check is of clean faces. Among spectators only two values were checked, water's binding among O on Ru and CO's barrier to burning among O on Rh (with 0.44 of a layer, against the measured 0.5), and the mean absolute error was 0.18 eV (20% of the mean size) in rev-vdW-DF2, 0.33 (37%) in r²SCAN+rVV10, 0.18 (21%) in optB88-vdW and 0.27 (30%) in RPBE. These are too few for a pass.", "A lower arrangement may exist. A fragment that is no step's reactant has seldom had such a start.", "Of 161 random states and tops on covered faces, a search twice as long from another seed found one lower by over 0.1 eV for 29 (18%), by 1.12 eV at most, and only a higher one for 25. It found one for 1 of the 2 that had none.", "In 14 random cases with no spin in the narrower cells, VASP's r²SCAN+rVV10 gave the saddles' heights over their two ends within 0.008 eV of this program's on average (1.0% of their mean size), and 0.04 eV at worst."], "outcome": "The top is a saddle that was converged on DFT's forces, with a negative curvature along its mode. DFT relaxations from its two sides gave the structures before and after it. Those could stop at 0.05 eV/Å, so either may be a shelf and no true minimum.", "top_above_the_reactants_eV": {"covered": {"r²SCAN+rVV10": 1.29, "optB88-vdW": 1.06, "RPBE": 0.15}, "clean": {"rev-vdW-DF2": 0.66, "r²SCAN+rVV10": 0.64, "optB88-vdW": 0.77, "RPBE": 0.88}}, "top_above_the_free_molecule_eV": {"covered": {"r²SCAN+rVV10": 0.28, "optB88-vdW": 0.17, "RPBE": 0.65, "signs": "agree"}, "clean": {"rev-vdW-DF2": -0.1, "r²SCAN+rVV10": -0.27, "optB88-vdW": -0.01, "RPBE": 0.76}}, "top_above_the_products_eV": {"covered": {"r²SCAN+rVV10": 1.27, "optB88-vdW": 1.06, "RPBE": 0.78}, "clean": {"rev-vdW-DF2": 0.91, "r²SCAN+rVV10": 0.99, "optB88-vdW": 0.87, "RPBE": 0.81}}, "reaction_energy_eV": {"covered": {"rev-vdW-DF2": -0.08, "r²SCAN+rVV10": 0.02, "optB88-vdW": -0.01, "RPBE": -0.63, "range": "0.65 eV, 351% of their mean size (0.10 eV without RPBE)", "signs": "too near zero to tell"}, "clean": {"rev-vdW-DF2": -0.25, "r²SCAN+rVV10": -0.35, "optB88-vdW": -0.1, "RPBE": 0.07}}, "rise_of_the_top_from_the_clean_face_eV": {"r²SCAN+rVV10": 0.56, "optB88-vdW": 0.18, "RPBE": -0.11, "signs": "differ, but only by RPBE's"}, "rates": {"about": "By transition-state theory, at kT/h over the highest in free energy of the top and the two sides, with no tunnelling, diffusion or count of equivalent paths. Where two fragments meet, a constant is per site, and is to be multiplied by both coverages. The adsorbate's atoms vibrate harmonically on a rigid slab, with imaginary modes and those under 50 cm⁻¹ raised to that, which understates the entropy of what is loosely bound. They leave out the layer's own vibrations and the entropy of its arrangements.", "°C": [200, 300, 400], "forward": {"rev-vdW-DF2_zero_point_change_to_the_top_eV": -0.15, "rev-vdW-DF2_prefactor_over_the_top_at_300_°C_per_s": "1.2e+12", "log10_rate_constant_per_s": {"rev-vdW-DF2": [1.3, 3.2, 4.5], "r²SCAN+rVV10": [-0.1, 2.0, 3.5], "optB88-vdW": [2.4, 4.1, 5.3], "RPBE": [12.0, 12.1, 12.1], "range": [12.1, 10.1, 8.6], "range_without_RPBE": [2.5, 2.1, 1.8]}}, "backward": {"rev-vdW-DF2_zero_point_change_to_the_top_eV": 0.05, "rev-vdW-DF2_prefactor_over_the_top_at_300_°C_per_s": "1.6e+13", "log10_rate_constant_per_s": {"rev-vdW-DF2": [-0.6, 1.8, 3.6], "r²SCAN+rVV10": [-0.9, 1.6, 3.4], "optB88-vdW": [1.3, 3.4, 4.9], "RPBE": [4.3, 5.9, 7.1], "range": [5.2, 4.3, 3.7], "range_without_RPBE": [2.2, 1.8, 1.5]}}, "from_the_gas": {"about": "Of an ideal gas that is trapped at every collision, and then either leaves or takes this step, on 15 sites a nm². It assumes a free way to where the path begins, which may be a ready hole in the layer, so the real chance may be orders of magnitude lower.", "collisions_per_site_and_s_at_10_Pa": [14000.0, 13000.0, 12000.0], "log10_chance_per_collision_if_the_way_in_is_free": {"rev-vdW-DF2": [-7.6, -7.0, -6.6], "r²SCAN+rVV10": [-7.1, -6.7, -6.3], "optB88-vdW": [-5.9, -5.6, -5.4], "RPBE": [-11.0, -9.9, -9.0], "range": [5.1, 4.3, 3.6], "range_without_RPBE": [1.7, 1.4, 1.2]}}}, "in_rev-vdW-DF2": {"apart": {"CH3OH*": "O to 1 Ru", "CH2OH*": "C to 2 Ru; O to 1 Ru", "H*": "H to 3 Ru"}, "along_the_path": {"before": {"eV_against_the_top_on_the_structures_mesh": -0.7, "parting_C1–H2_Å": 1.1, "bonded": "O to 1 Ru"}, "top": {"eV_against_the_top_on_the_structures_mesh": 0.0, "parting_C1–H2_Å": 1.55, "bonded": "C to 1 Ru; H to 1 Ru; O to 1 Ru"}, "after": {"eV_against_the_top_on_the_structures_mesh": -0.64, "parting_C1–H2_Å": 2.62, "bonded": "C to 2 Ru; H to 2 Ru; H to 1 Ru; O to 1 Ru"}}, "at_the_top": {"bonds_to_the_slab_Å": {"C1–Ru(s)": [2.29], "H2–Ru(s)": [1.66], "O5–Ru(s)": [2.24]}, "own_bonds_Å": {"C1–H3": 1.1, "C1–H4": 1.1, "C1–O5": 1.44, "O5–H6": 1.0}, "bader_charge_e": -0.06, "bader_charges_e": {"C1": 0.3, "H2": -0.01, "H3": 0.04, "H4": 0.06, "O5": -1.06, "H6": 0.61}, "work_function_eV": {"the_layer_alone": 3.63, "with_it": 3.34}, "wavenumbers_cm-1": "950i 157 195 263 299 405 520 755 904 924 1086 1200 1366 1392 1902 2939 3019 3077", "to_the_nearest_spectators_Å": ["H6–O(l) 1.70", "H4–O(l) 2.40", "O5–H(l) 2.98"], "structure_Å": "C1 0.00 0.00 2.09; H2 0.90 -0.99 1.31; H3 0.44 -0.52 2.95; H4 0.13 1.08 2.22; O5 -1.41 -0.29 2.04; H6 -1.47 -1.29 2.17; Ru(s) 0.72 -0.10 -0.08; Ru(s) -1.94 -0.07 -0.12; O(l) -0.75 -2.80 1.89; O(l) 1.99 2.56 1.94; H(l) -4.02 1.01 2.61"}}, "notes": ["Some of the clean face's values are from a cell of another width.", "In RPBE the reactant lies above the free molecule at this structure, so barriers and rates from that state mean little there."], "run_times": ["a search for a fragment's layers with the learned potential PET-MAD (226 atoms): 8,138 s on 16 vCPUs (AMD EPYC).", "anneals by molecular dynamics, and relaxations with a learned potential, and not DFT (156 atoms): 108 s on one shared H100.", "relaxations with a learned potential, and not DFT (156 atoms): 3 s on one shared H100.", "rev-vdW-DF2 relaxation of a slab in our DFT code, 4 runs (156 atoms): 301 to 1,219 s each on 16 vCPUs (AMD EPYC).", "a run of our DFT code that needed more memory (156 atoms): 382 s on 16 vCPUs (AMD EPYC).", "rev-vdW-DF2 single point on a slab in our DFT code, with a search for lower electronic states (156 atoms): 546 s on 32 vCPUs (AMD EPYC).", "a search for a fragment's poses with the learned potential PET-MAD (106 atoms): 218 s on 16 vCPUs (AMD EPYC).", "a search for a step's saddles with the learned potential PET-MAD, 2 runs (106 to 162 atoms): 1,890 to 2,071 s each on 16 vCPUs (AMD EPYC).", "a search for a fragment's poses among spectators with the learned potential PET-MAD (162 atoms): 1,416 s on 16 vCPUs (AMD EPYC).", "rev-vdW-DF2 search for a saddle and its ends in our DFT code, with the learned potential PET-MAD choosing the steps (162 atoms): 4,166 s on 16 vCPUs (Intel Xeon).", "rev-vdW-DF2 single point on a slab in our DFT code, with a search for lower electronic states, 3 runs (156 to 162 atoms): 96 to 1,146 s each on 16 vCPUs (AMD EPYC).", "r²SCAN+rVV10 single point on a slab in our DFT code, with a search for lower electronic states, 2 runs (156 to 162 atoms): 575 to 1,772 s each on 16 vCPUs (AMD EPYC, Intel Xeon).", "optB88-vdW single point on a slab in our DFT code, with a search for lower electronic states, 2 runs (156 to 162 atoms): 130 to 174 s each on 16 vCPUs (AMD EPYC).", "RPBE single point on a slab in our DFT code, with a search for lower electronic states, 2 runs (156 to 162 atoms): 124 to 143 s each on 16 vCPUs (AMD EPYC).", "rev-vdW-DF2 force constants of an adsorbate by finite differences in our DFT code (162 atoms): 1,801 s on 16 vCPUs (AMD EPYC)."]}